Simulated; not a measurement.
{"formula": "Rh4IrPt4", "space_group": "I4/mmm", "property": "plasma frequency and Fermi velocity", "method": {"name": "r²SCAN", "program": "The DFT code and BoltzTraP2 26.3.1", "known_error": "In our tests on 28 metals, its plasma frequencies missed the measured ones by 13% in the median and were mostly too high, most of all in the magnets Fe and FeSn, at 1.7 and 2.6 times the measured."}, "notes": ["BoltzTraP2 interpolated the bands from 14322 irreducible k-points. The sums over the Fermi surface are at 300 K, without spin–orbit coupling. The plasma frequency is Drude's, unscreened. All electrons are taken to have one mean free path λ, which isn't calculated. Correlations that make electrons heavier are left out."], "values": {"plasma_frequency_eV": 7.24, "rms_fermi_velocity_1e5_m_per_s": 4.18, "resistivity_times_mean_free_path_1e-16_ohm_m2": 4.24, "lowest_plasma_frequency_eV": 7.21, "highest_plasma_frequency_eV": 7.3, "resistivity_times_mean_free_path_along_best_axis_1e-16_ohm_m2": 4.12, "resistivity_times_mean_free_path_along_worst_axis_1e-16_ohm_m2": 4.31}, "structure": {"cell": {"a": 8.212, "c": 3.858}, "sites": [["Rh", "8i", 0.3367, 0, 0], ["Ir", "2a", 0, 0, 0], ["Pt", "8h", 0.3335, 0.3335, 0]], "relaxed_in": "r²SCAN", "starting_structure": "a calculated one from the Alexandria database"}, "ground_state": {"method": "r²SCAN", "program": "dft", "energy_above_hull_meV_per_atom": 42, "magnetic_order": "none"}, "notes_on_the_results": {"notes": ["The plasma frequency is 7.21 eV in the ab plane and 7.30 along c, with a root mean square of 7.24. On their own k-mesh, these sums have 1.66 states per eV and atom at the Fermi level.", "The resistivity times λ is 4.31 × 10⁻¹⁶ Ω m² in the ab plane and 4.12 along c, with a harmonic mean of 4.24."]}, "run_times": {"this_property": ["r²SCAN single point with band energies, 2 runs (9 atoms, 320 k-points): 18 s (bands at 78 k-points) and 21 s (bands at 159 k-points) on 4 vCPUs (AMD EPYC).", "r²SCAN single point with band energies, 33 runs (9 atoms, 320 k-points): from 12 s (bands at 320 k-points) to 27 s (bands at 955 k-points) on 16 vCPUs, summing to 11 min.", "BoltzTraP2, band interpolation and Boltzmann transport, 5 runs (9 atoms, 12 bands): from 10 s (357 irreducible k-points) to 63 s (2,418 irreducible k-points) on 4 vCPUs (AMD EPYC), summing to 1.9 min.", "BoltzTraP2, band interpolation and Boltzmann transport, 2 runs (9 atoms, 12 bands): 3.5 min (7,017 irreducible k-points) and 19 min (14,322 irreducible k-points) on 32 vCPUs (Intel Xeon).", "Together these used 15 vCPU-hours."]}}